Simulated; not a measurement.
{"formula": "Sr2MnO3Cl", "space_group": "P4/nmm", "property": "optical response and colour of a metal", "method": {"name": "r²SCAN+U (U = 1.7 eV on Mn)", "program": "dft", "known_error": "In our tests on 21 metals, its reflectance near 633 nm missed the measured one by 4 percentage points in the median, but by 19 to 28 in copper, TiN and AuAl₂, and in an earlier test by 38 in VN."}, "notes": ["The spectrum is that of independent particles, without local fields or spin–orbit coupling. The free electrons' damping isn't calculated, but taken as 0.1 eV. The transitions between bands are smeared by 0.1 eV, and their lifetimes, which would smooth peaks and dips, are left out.", "A reflectance is a flat surface's at normal incidence, and the colour is that of its mirror reflection in daylight. They and ε are means over polarisations. The film is free-standing and has that mean ε, and the sunlight is AM1.5G. The sphere is far smaller than the wavelength, and a value for a range is a mean over photon energy.", "These are the figures of the magnetic order that is given, and can change much with that order. The plasma energy and colour can be far off if the moments are false.", "The remaining notes are on the crystal's structure and ground state.", "r²SCAN+U can choose the wrong magnetic order, or give one to a crystal that really has none."], "caution": "Some of these results are doubtful; see the notes after them.", "structure": {"origin_choice": 2, "cell": {"a": 3.874, "c": 14.71}, "sites": [["Sr", "2c", 0.25, 0.25, 0.0913], ["Sr", "2c", 0.25, 0.25, 0.3415], ["Mn", "2c", 0.25, 0.25, 0.79], ["O", "2c", 0.25, 0.25, 0.9256], ["O", "4f", 0.75, 0.25, 0.2297], ["Cl", "2c", 0.25, 0.25, 0.5767]], "relaxed_in": "r²SCAN+U (U = 1.7 eV on Mn)", "starting_structure": "a measured one from the Crystallography Open Database"}, "values": {"unscreened_plasma_energy_of_free_electrons_eV": null, "polarisation_of_plasmon_and_onset": "none, as they are those of the mean ε", "lowest_plasmon_eV": null, "interband_onset_eV": null, "reflectance_percent": {"450 nm": 9, "550 nm": 10, "633 nm": 11, "650 nm": 10}, "permittivity_at_633_nm": {"ε1": 3.6, "ε2": 0.86}, "interband_ε2": {"0.5 eV": 3.3, "0.75 eV": 2.0, "1 eV": 1.9, "1.25 eV": 2.2, "1.5 eV": 1.1, "2 eV": 0.93, "3 eV": 0.28, "5 eV": 1.8}, "colour_CIELAB": {"L*": 39, "a*": 2, "b*": 3, "C*": 4}, "sunlight_absorbed_by_an_opaque_piece_percent": 88, "daylight_through_a_10_nm_film_percent": 88, "width_of_hyperbolic_range_eV": 0.0, "absorption_of_a_small_sphere_in_water_um2_per_um3": {"400 to 700 nm": 3.9, "700 to 1350 nm": 5.2}, "mean_interband_ε2_from_800_to_2500_nm": 2.0}, "ground_state": {"method": "r²SCAN+U", "program": "dft", "energy_above_hull_meV_per_atom": 3, "magnetic_order": "ferromagnetic", "kind_of_order_is_decided_in_this_method": false}, "notes_on_the_results": {"notes": ["In this method it is a semimetal, whose few free carriers depend on how the Fermi level is smeared. Their plasma energy comes out about 1.1 eV (1.3 across c and 0.1 along c), which is too rough to count as a value, and the plasmon gets none either.", "Up to 8 eV, the mean ε₂ of the transitions between bands has local peaks of 1.3 at 2.2 eV and 2.8 at 6.4 eV. It is already over 1 at 0.3 eV, the lowest energy that is looked at, so no onset is given. But it falls under 1 higher up. Counting only energies below 5 eV, it stays there longest from 2.26 eV, and that stretch ends at 4.01 eV.", "Between 0.5 and 5 eV, a small sphere of it in water absorbs with its most prominent peak at 0.52 eV, where its cross-section for each volume is 8.0 μm² per μm³ and ε is −2.0 + 4.9i for the polarisation that absorbs most. By 5 eV that cross-section has risen further, to 14. The sphere's plasmon needs ε₁ near −3.5 and a small ε₂.", "From 0.3 eV, the lowest energy that is looked at, to 0.62 eV, ε₁ is negative for one polarisation and positive for another. But to count as hyperbolic it has to be larger in size than ε₂ in both, and no such range is 0.05 eV wide. Within that stretch it comes nearest at 0.30 eV, where ε is −12 + 13i across c and 6.1 + 6.6i along c.", "The remaining notes are on the crystal's structure and ground state.", "The magnetic order is undecided, since the lowest states are too close to rank with confidence.", "The Mn ions lie on a symmetry axis and, by a rough count from the net moment, may have their d level partly filled, and no run started from a Jahn–Teller distortion that alternates from ion to ion. So r²SCAN+U could have missed a gap that needs such a distortion, or an order of the orbitals or charges.", "The crystal comes out as a metal with its U, which suits insulators: a U favours moments, and an order of charges or orbitals that would open a gap can be missed."]}, "run_times": {"this_property": ["r²SCAN+U single point with independent-particle optics (14 atoms, 800 k-points, 97 empty bands, spin-polarised): 49 min on 16 vCPUs (Intel Xeon)."]}}